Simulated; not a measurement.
{"formula": "Cd3BeS4", "space_group": "I-42m", "property": "dielectric response", "method": {"name": "r²SCAN perturbation theory, at 0 K", "program": "dft", "known_error": "In our tests against measurements, in r²SCAN, electronic permittivities of main-group and closed-shell compounds were typically 4% too high (65 crystals), and static ones under 20 were 4% off (85, mostly measured at room temperature)."}, "notes": ["The indices and the reflectance, at normal incidence, hold well below the gap and above the vibrations, and the polarisability is by Clausius and Mossotti's relation. A single permittivity is a mean over directions, and the single index and the reflectance follow from the mean electronic permittivity. The principal indices are listed lowest first, and the birefringence is their spread.", "Tensors have x along a and y in the plane of a and b, and a Born tensor is that of the atom at its site's listed position, with a row for each direction of the field. An element's sites are numbered in the structure's order.", "The listed frequencies are harmonic, at Γ and transverse, with each degenerate set given once. Stability away from Γ wasn't calculated.", "The static permittivity is for a cell that keeps its shape, so it leaves out any part from a piezoelectric strain.", "The remaining notes are on the crystal's structure and ground state.", "The gap in r²SCAN is typically 20 to 30% too narrow, by our tests."], "caution": "Some of these results are doubtful; see the notes after them.", "values": {"static_permittivity": 9.07, "electronic_permittivity": 5.43, "ionic_permittivity": 3.64, "refractive_index": 2.33, "principal_refractive_indices": [2.316, 2.337, 2.337], "birefringence": 0.021, "reflectance_below_the_gap": 0.159, "electronic_polarisability_Å3_per_formula_unit": 25.1, "static_permittivity_tensor": [[9.16, 0, 0], [0, 9.16, 0], [0, 0, 8.89]], "electronic_permittivity_tensor": [[5.46, 0, 0], [0, 5.46, 0], [0, 0, 5.36]], "born_charges_e": [{"site": "Cd1", "mean": 2.2, "tensor": [[2.35, 0, 0], [0, 2.35, 0], [0, 0, 1.91]]}, {"site": "Cd2", "mean": 2.15, "tensor": [[2.1, -0.12, 0], [0.12, 2.1, 0], [0, 0, 2.27]]}, {"site": "Be", "mean": 1.84, "tensor": [[1.86, 0, 0], [0, 1.86, 0], [0, 0, 1.8]]}, {"site": "S", "mean": -2.09, "tensor": [[-2.1, -0.15, 0.2], [-0.15, -2.1, 0.2], [0.14, 0.14, -2.06]]}], "infrared_active_frequencies_cm-1": [63, 91, 100, 203, 214, 267, 279, 287, 471, 484], "permittivity_that_each_adds": [0.01, 0.11, 0.13, 1.62, 0.79, 0.01, 0.03, 0.17, 0.53, 0.23], "other_optical_frequencies_cm-1": [71, 279, 281, 317, 320], "highest_polar_longitudinal_frequency_cm-1": 518}, "structure": {"cell": {"a": 5.634, "c": 11.119}, "sites": [["Cd", "2a", 0, 0, 0], ["Cd", "4d", 0, 0.5, 0.25], ["Be", "2b", 0, 0, 0.5], ["S", "8i", 0.2186, 0.2186, 0.3887]], "relaxed_in": "r²SCAN", "starting_structure": "a calculated one from the Alexandria database"}, "ground_state": {"method": "r²SCAN", "program": "dft", "energy_above_hull_meV_per_atom": 32, "magnetic_order": "none"}, "notes_on_the_results": {"notes": ["The k-mesh may be coarse for the vibrations. It wasn't refined further, since a small error in their forces would change the static permittivity by under 4%.", "Of the 3.64 that the ions add to the mean permittivity, 1.62 comes from the vibration at 203 cm⁻¹ (kinetic energy 61% S and 33% Cd), 0.79 from that at 214 cm⁻¹ (59% S and 37% Cd) and 0.53 from that at 471 cm⁻¹ (88% Be and 12% S). The lowest vibration that adds 0.1 or more is at 91 cm⁻¹ (86% Cd and 10% S), and adds 0.11. The polar vibrations' mean frequency, weighted by what each adds and taken over inverse squares, is 201 cm⁻¹.", "The lowest optical vibration's kinetic energy is 86% Cd and 14% S, and the highest one's 88% Be and 12% S."]}, "run_times": {"this_property": ["r²SCAN DFPT Γ-point phonons, permittivity and Born charges with their ground state (8 atoms, 5×5×5 k-mesh, further k-points of its own for the field's response): 28 s on 16 vCPUs (AMD EPYC)."]}}